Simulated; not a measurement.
{"formula": "Sc2Co3Ir", "space_group": "P6_3/mmc", "property": "relaxed structure and formation energy", "method": {"name": "r²SCAN", "program": "dft", "known_error": "On magnetic metals in our tests, it missed measured formation enthalpies by 0.08 eV per atom and volumes by 2% on average. Its competing phases and elements may have used any of our builds. Put on one zero, their energies agreed within 0.13 meV per atom in nine of ten, but about one magnetic run in fifty ended in another state."}, "notes": ["A learned potential took the relaxation's first steps, and DFT finished it. No distortion of lower symmetry was looked for, except any that an order of spins or orbitals brings, so the crystal may be unstable against one.", "The values with spin–orbit coupling rest on a further run, with no atom moved and the spins started along c. All the others leave it out.", "The hull is built from a list of measured and predicted phases of these elements, in the same method. Most of those were relaxed by a learned potential and then loosely by DFT, which in a few left the potential's cell as it was.", "In our tests the cohesive energies of 22 transition metals missed by 0.4 eV per atom on average, and a compound carries its elements' errors in proportion.", "The states at the Fermi level are averaged over about 0.1 eV.", "The formation energy is relative to hcp Sc (ferromagnetic in r²SCAN, unlike the real metal; the moments lower that metal by about 40 meV per Sc atom), ferromagnetic fcc Co (lower in r²SCAN than its usual form) and fcc Ir.", "Our list of phases has no other structure of this formula, so none was compared.", "r²SCAN puts the magnetic metals Cr, Fe and Co too low in energy beside many of their compounds, so one that has been made can seem unstable, most of all where that element is among its competing phases. In our tests, the formation energies of CoSb, Co₂P, Zr₂Co, HfCo₂, FeGe, FeSi and Cr₃Si lay about 0.1 to 0.2 eV per atom above measured ones, but those of Pt's alloys with Cr or Fe (CrPt₃, FePt, FePt₃ and Fe₃Pt) lay about as far below.", "r²SCAN can give a metal moments that are too large, or that the real one lacks, and can choose the wrong order."], "values": {"formation_energy_eV_per_atom": -0.487, "energy_above_hull_meV_per_atom": 26, "cohesive_energy_eV_per_atom": 5.38, "band_gap_eV": 0.0, "states_at_fermi_level_per_eV_per_atom": 0.49, "unenhanced_sommerfeld_coefficient_mJ_per_K2_per_mol_of_atoms": 1.15, "density_g_per_cm3": 8.84, "volume_Å3_per_atom": 14.37, "magnetic_order": "antiferromagnetic", "kind_of_order_is_decided_in_this_method": true, "net_moment_μB_per_formula_unit": 0.0, "formation_energy_with_spin_orbit_eV_per_atom": -0.486, "band_gap_with_spin_orbit_eV": 0.0, "states_at_fermi_level_with_spin_orbit_per_eV_per_atom": 0.52, "dimensions_of_bonding": 3, "is_polar": false, "nearest_neighbours_Å": {"Co–Co": 2.35, "Co–Ir": 2.57, "Sc–Ir": 2.85}, "neighbours": {"Sc": "3 Ir at 2.85 Å, 9 Co (6 at 2.86 and 3 at 3.06 Å) and 4 Sc (3 at 3.04 and 1 at 3.07 Å)", "Co": "4 Co (2 at 2.35 and 2 at 2.47 Å), 2 Ir at 2.57 Å and 6 Sc (4 at 2.86 and 2 at 3.06 Å) [icosahedron]", "Ir": "6 Co at 2.57 Å and 6 Sc at 2.85 Å [icosahedron]"}, "lowest_mixture_of_other_formulas": [{"formula": "ScCo2", "space_group": "Fd-3m", "share_of_atoms": 0.4, "formation_energy_eV_per_atom": -0.275, "structure_is_from": "the Materials Project"}, {"formula": "Sc6CoIr5", "space_group": "Cmmm", "share_of_atoms": 0.4, "formation_energy_eV_per_atom": -1.006, "structure_is_from": "Alexandria"}, {"formula": "Co", "share_of_atoms": 0.2}], "energy_above_that_mixture_meV_per_atom": 26}, "structure": {"cell": {"a": 4.823, "c": 8.557}, "sites": [["Sc", "4f", "1/3", "2/3", 0.0707], ["Co", "6h", 0.8291, 0.6582, 0.25], ["Ir", "2a", 0, 0, 0]], "relaxed_in": "r²SCAN", "before_relaxation": {"source": "a calculated one from the Alexandria database", "space_group": "P6_3/mmc", "cell": {"a": 4.873, "c": 8.246}, "sites": [["Sc", "4f", "1/3", "2/3", 0.0687], ["Co", "6h", 0.8282, 0.6564, 0.25], ["Ir", "2a", 0, 0, 0]]}}, "notes_on_the_results": {"notes": ["The relaxed crystal is itself among the listed phases, one from Alexandria."]}, "run_times": {"relaxation_and_ground_state": ["The learned potential PET-OMat, first guess at the structure, which DFT may not use (12 atoms): 8 s on 4 vCPUs (Intel Xeon).", "r²SCAN single point, 5 runs (12 atoms): from 12 s (320 k-points, light settings) to 32 s (320 k-points, spin-polarised, light settings) on 4 vCPUs (Intel Xeon), summing to 1.8 min.", "r²SCAN single point, 13 runs (spin-polarised): from 17 s (12 atoms, 600 k-points) to 70 s (12 atoms, 320 k-points, light settings) on 16 vCPUs (Intel Xeon), summing to 8.2 min.", "r²SCAN relaxation, 3 runs (spin-polarised): from 13 s (12 atoms, 320 k-points, 6 steps) to 83 s (24 atoms, 128 k-points, 8 steps) on 16 vCPUs (Intel Xeon), summing to 2.1 min.", "r²SCAN single point with band energies (12 atoms, 600 k-points, bands at 128 k-points, spin-polarised): 30 s on 16 vCPUs (Intel Xeon).", "r²SCAN single point with density of states (12 atoms, 144 k-points, 1,152-point k-mesh for the density of states, spin-polarised): 12 s on 16 vCPUs (Intel Xeon).", "r²SCAN+SOC single point with density of states (12 atoms, 144 k-points, 1,152-point k-mesh for the density of states): 67 s on 16 vCPUs (Intel Xeon).", "Together these used 3.4 vCPU-hours."]}}